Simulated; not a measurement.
{"material": "amorphous SiO₂/largely crystalline HfO₂ with an oxide layer of 75% Sr and 25% Li", "family": "dipole layers between amorphous silica and largely crystalline hafnia", "design": {"dopant": "Sr", "codopant": "Li", "share": 25}, "added_cations_1e14_per_cm2": {"Li": 1.81, "Sr": 5.44}, "method": "Learned potentials made this structure. NEP89 quenched the two films, and PET-MAD relaxed them, and then, with every mass set to 25 u, melted the middle of the stack at 5000 K, held it at 3200 K for 4.5 ps, cooled it to 1400 K in 9 ps and then to 100 K, and relaxed it. r²SCAN at 500 eV (PAW, Γ point, dipole correction) then relaxed it for up to 12 steps, towards 0.12 eV/Å. Atoms tagged 0 stayed where the potentials put them, and those tagged 2 moved as one body. The undoped stacks' and crystalline oxides' values were calculated beforehand in the DFT code, with the same PAW files. A threshold shift is the vacuum step of a blank, which is the same stack with a layer of HfO₂, less this stack's.", "check_against_measurements": "This method missed its check: for six elements, differences between mean shifts were 0.32 V off, where 0.25 was allowed and predicting no change gives 0.44. That supports a large change's direction, and not its size. The other quantities are unchecked. No measured shift was compared for Li. Measured with Sr alone, in other stacks: the most negative of five caps of unknown dose (Kirsch et al., Applied Physics Letters, 2008), whose shifts were 0.25 to 0.6 V in size (Sivasubramani et al., VLSI Symposium 2007).", "limits": "There is no silicon channel, gate metal or fixed charge, and the layer was put at the interface by hand. The potentials have no explicit long-range electrostatics. PET-MAD's energies favour large dipoles more than r²SCAN's do, so it probably exaggerates differences between layers. The slab's free faces can set its gap. The melt's height is fixed by an assumed volume for each oxide, which the added thickness mostly repeats.", "note": "This is one small glass. Its step scatters from glass to glass by 0.6 to 1.2 V, depending on the layer, so only the mean of many is a prediction. A state's shares are as the DFT code divides it among the atoms, and another division would give other shares.", "zero_of_the_shifts": "The blank only adds HfO₂ to HfO₂, which should shift nothing, yet its vacuum step lies 0.26 ± 0.05 V from that of the stack with no layer, for an unknown cause. So the zero of these shifts is unsure by about that much, and those from the blank were mostly more negative than the measured ones.", "threshold_shift_of_all_cells_V": {"mean": -1.219, "standard_error": 0.075, "cells": 128, "mean_from_the_stack_with_no_layer": -0.954}, "r2SCAN": {"vacuum_step_hafnia_less_silica_eV": 0.285, "slab_gap_eV": 3.87, "highest_filled_state_shares": {"O": 0.94, "Si": 0.0, "Hf": 0.05, "Li": 0.0, "Sr": 0.01}, "lowest_empty_state_shares": {"O": 0.61, "Si": 0.15, "Hf": 0.02, "Li": 0.01, "Sr": 0.21}, "threshold_shift_V": -1.93, "largest_force_left_eV_per_angstrom": 0.12, "dopants": {"Li": {"effective_coordination_number": 3.16, "oxygen_bond_angstrom": 1.904, "share_of_its_oxygens_on_Si": 0.71, "share_of_its_oxygens_on_Hf": 0.43}, "Sr": {"effective_coordination_number": 5.01, "oxygen_bond_angstrom": 2.499, "share_of_its_oxygens_on_Si": 0.57, "share_of_its_oxygens_on_Hf": 0.54}}, "Si_O_Si_bridges": 41, "oxygens_on_one_Si": 15, "O_O_bonds": 0}, "structure_from_the_learned_potentials": {"cell_angstrom": [10.5, 10.5, 29.0], "elements": "O O O O O O Si Si Si O O O Si O Si Si Si Si O O O O O Si O O O Si O O Si O O O Si O O O Si O O Si O O O O O Si Si O Si O O O O O Si O O Si O Si O Si Si Si O O Si O O O O Hf Hf O Hf Hf O O Hf O O O Hf O O O O O O O Hf O Hf O O O O O Hf Hf O O O Hf Hf Hf O Hf O Hf O O O Hf O Hf O O O O O Hf O O O O O Hf O O Hf O Hf O O O Hf O O Hf Hf O O Li Sr Sr O O Sr Sr O O Li O O Sr Sr", "tags": "110011000000110100011000011101011011011011000001000010111000010101010111122221121222212121222121212221222112111121121212212111122212111111112212111111111111111", "positions_angstrom": [[7.075, 7.652, 11.328], [9.269, 7.069, 12.74], [2.245, 6.961, 6.181], [9.739, 0.756, 5.395], [1.461, 1.183, 11.325], [7.652, 10.199, 9.607], [4.377, 3.445, 6.963], [8.325, 4.834, 6.743], [2.793, 5.748, 7.11], [3.972, 4.904, 6.33], [1.731, 2.239, 9.033], [9.006, 8.667, 5.722], [6.219, 2.289, 13.736], [7.704, 2.96, 13.372], [6.05, 4.673, 8.971], [8.443, 0.636, 10.734], [5.438, 9.182, 6.799], [8.047, 7.608, 6.52], [8.058, 1.578, 7.166], [6.02, 0.707, 13.598], [4.055, 7.876, 10.592], [2.16, 9.079, 7.932], [0.265, 2.458, 6.971], [9.608, 6.411, 8.754], [4.755, 3.789, 8.523], [6.717, 4.012, 10.208], [4.573, 5.79, 13.634], [1.182, 10.056, 11.528], [3.973, 8.956, 6.124], [5.637, 3.072, 12.313], [6.451, 1.424, 7.043], [0.201, 3.531, 10.771], [2.508, 4.202, 12.761], [10.213, 9.863, 7.602], [8.222, 6.577, 11.602], [7.831, 5.039, 12.118], [1.187, 9.284, 5.524], [5.674, 6.227, 9.297], [0.44, 8.688, 16.126], [9.506, 5.06, 7.856], [9.223, 6.234, 10.302], [3.443, 5.478, 12.585], [5.422, 9.258, 8.442], [1.712, 4.614, 7.581], [3.032, 2.526, 6.849], [6.487, 8.022, 6.393], [5.645, 2.652, 6.331], [4.15, 6.487, 9.825], [9.346, 2.083, 6.305], [3.34, 6.514, 8.422], [2.411, 8.58, 6.396], [6.914, 4.845, 7.59], [8.323, 10.209, 12.068], [8.411, 7.38, 8.129], [0.714, 9.368, 10.107], [2.542, 6.915, 12.492], [0.557, 2.097, 10.274], [0.404, 7.352, 8.525], [8.251, 6.157, 5.806], [1.647, 2.975, 7.604], [6.047, 0.08, 6.24], [3.472, 8.228, 12.085], [5.942, 1.275, 8.576], [7.208, 3.439, 11.725], [10.173, 9.781, 5.981], [6.038, 10.421, 9.456], [8.738, 3.546, 5.821], [5.394, 10.454, 10.898], [0.667, 8.96, 8.546], [9.836, 1.063, 9.987], [4.645, 8.543, 13.13], [5.632, 2.978, 15.029], [3.976, 4.061, 17.857], [2.226, 4.354, 22.073], [9.223, 4.348, 22.079], [0.474, 0.212, 21.781], [0.479, 6.937, 23.174], [7.541, 8.038, 19.527], [5.729, 9.357, 19.997], [7.477, 5.463, 21.794], [9.12, 10.37, 17.88], [7.477, 0.214, 21.788], [5.728, 5.794, 23.605], [0.458, 2.934, 21.59], [3.975, 1.684, 23.174], [9.14, 6.884, 19.369], [2.224, 0.544, 23.591], [5.685, 4.12, 19.942], [5.723, 2.982, 23.559], [2.303, 4.096, 19.999], [2.234, 8.237, 23.537], [3.993, 8.187, 21.586], [0.47, 1.686, 23.173], [0.844, 6.582, 17.825], [3.984, 6.94, 23.174], [0.258, 9.67, 12.754], [9.23, 8.235, 23.551], [10.215, 7.532, 15.236], [2.23, 5.798, 23.597], [2.218, 2.984, 23.54], [5.729, 9.599, 22.07], [0.569, 7.815, 19.451], [9.226, 0.539, 23.599], [3.979, 0.214, 21.779], [5.734, 8.236, 23.549], [7.347, 2.907, 19.428], [6.378, 9.514, 12.61], [5.729, 4.348, 22.082], [4.406, 1.438, 17.719], [4.024, 2.658, 19.444], [2.33, 1.629, 19.554], [5.589, 5.399, 18.045], [5.721, 0.539, 23.597], [0.873, 3.917, 17.847], [3.8, 6.632, 17.837], [7.473, 1.686, 23.181], [6.152, 6.29, 16.43], [9.225, 9.598, 22.072], [9.793, 9.913, 15.753], [9.232, 5.792, 23.603], [3.983, 2.935, 21.593], [10.429, 1.255, 18.317], [3.981, 5.461, 21.789], [5.81, 0.14, 18.401], [7.793, 2.069, 11.025], [7.216, 4.149, 17.868], [7.363, 9.199, 17.867], [9.217, 2.982, 23.557], [7.471, 2.932, 21.596], [2.227, 9.603, 22.066], [9.169, 9.504, 19.839], [0.476, 5.46, 21.788], [3.956, 8.021, 19.417], [5.735, 1.56, 19.862], [0.636, 2.744, 19.435], [0.211, 8.969, 17.765], [9.224, 3.681, 19.831], [4.356, 9.249, 17.838], [2.29, 5.342, 18.387], [2.276, 6.723, 19.899], [0.473, 8.185, 21.588], [7.482, 6.939, 23.181], [9.31, 8.819, 13.857], [7.483, 8.184, 21.591], [5.884, 6.865, 19.405], [6.855, 7.789, 9.428], [4.295, 7.844, 15.653], [6.629, 5.184, 14.446], [2.667, 9.582, 11.889], [2.225, 9.213, 19.807], [3.634, 2.612, 11.069], [9.374, 5.271, 17.574], [7.623, 1.276, 18.152], [3.848, 5.298, 10.908], [4.589, 2.779, 16.457], [1.984, 8.928, 15.851], [7.371, 8.688, 14.107], [2.284, 0.125, 17.706], [0.294, 5.058, 12.48]]}, "structure_after_r2SCAN": {"cell_angstrom": [10.5, 10.5, 29.0], "elements": "O O O O O O Si Si Si O O O Si O Si Si Si Si O O O O O Si O O O Si O O Si O O O Si O O O Si O O Si O O O O O Si Si O Si O O O O O Si O O Si O Si O Si Si Si O O Si O O O O Hf Hf O Hf Hf O O Hf O O O Hf O O O O O O O Hf O Hf O O O O O Hf Hf O O O Hf Hf Hf O Hf O Hf O O O Hf O Hf O O O O O Hf O O O O O Hf O O Hf O Hf O O O Hf O O Hf Hf O O Li Sr Sr O O Sr Sr O O Li O O Sr Sr", "tags": "110011000000110100011000011101011011011011000001000010111000010101010111122221121222212121222121212221222112111121121212212111122212111111112212111111111111111", "positions_angstrom": [[7.227, 7.592, 11.35], [9.372, 6.894, 12.813], [2.245, 6.961, 6.181], [9.739, 0.756, 5.395], [1.487, 1.1, 11.327], [7.709, 10.178, 9.448], [4.377, 3.445, 6.963], [8.325, 4.834, 6.743], [2.793, 5.748, 7.11], [3.972, 4.904, 6.33], [1.731, 2.239, 9.033], [9.006, 8.667, 5.722], [6.42, 2.194, 13.661], [7.904, 2.793, 13.201], [6.05, 4.673, 8.971], [8.506, 0.636, 10.562], [5.438, 9.182, 6.799], [8.047, 7.608, 6.52], [8.058, 1.578, 7.166], [6.164, 0.621, 13.605], [4.097, 7.868, 10.587], [2.16, 9.079, 7.932], [0.265, 2.458, 6.971], [9.608, 6.411, 8.754], [4.755, 3.789, 8.523], [6.723, 4.05, 10.206], [4.943, 5.743, 13.505], [1.233, 9.976, 11.539], [3.973, 8.956, 6.124], [5.776, 2.953, 12.265], [6.451, 1.424, 7.043], [0.315, 3.469, 10.892], [2.765, 4.166, 12.829], [10.213, 9.863, 7.602], [8.344, 6.482, 11.624], [7.952, 4.934, 12.054], [1.187, 9.284, 5.524], [5.694, 6.243, 9.257], [0.933, 8.446, 16.031], [9.506, 5.06, 7.856], [9.324, 6.213, 10.307], [3.697, 5.44, 12.591], [5.422, 9.258, 8.442], [1.712, 4.614, 7.581], [3.032, 2.526, 6.849], [6.487, 8.022, 6.393], [5.645, 2.652, 6.331], [4.179, 6.487, 9.809], [9.346, 2.083, 6.305], [3.34, 6.514, 8.422], [2.411, 8.58, 6.396], [6.914, 4.845, 7.59], [8.398, 10.247, 11.892], [8.411, 7.38, 8.129], [0.738, 9.333, 10.113], [2.758, 6.858, 12.576], [0.614, 2.06, 10.29], [0.404, 7.352, 8.525], [8.251, 6.157, 5.806], [1.647, 2.975, 7.604], [6.047, 0.08, 6.24], [3.607, 8.21, 12.118], [5.942, 1.275, 8.576], [7.319, 3.367, 11.634], [10.173, 9.781, 5.981], [6.089, 10.407, 9.428], [8.738, 3.546, 5.821], [5.522, 10.408, 10.898], [0.667, 8.96, 8.546], [9.915, 1.063, 9.856], [4.834, 8.549, 13.079], [5.937, 2.941, 14.961], [4.532, 3.9, 17.712], [2.805, 4.177, 21.907], [9.802, 4.171, 21.913], [1.053, 0.036, 21.615], [1.058, 6.76, 23.008], [8.101, 7.867, 19.367], [6.296, 9.188, 19.827], [8.056, 5.286, 21.628], [9.675, 10.21, 17.787], [8.056, 0.037, 21.622], [6.307, 5.617, 23.439], [1.037, 2.757, 21.424], [4.554, 1.508, 23.008], [9.71, 6.732, 19.191], [2.803, 0.368, 23.425], [6.26, 3.955, 19.768], [6.302, 2.805, 23.392], [2.868, 3.921, 19.828], [2.813, 8.06, 23.371], [4.572, 8.01, 21.42], [1.049, 1.509, 23.007], [1.424, 6.436, 17.641], [4.563, 6.763, 23.007], [0.291, 9.549, 12.736], [9.809, 8.058, 23.385], [10.59, 7.29, 15.209], [2.809, 5.621, 23.431], [2.797, 2.807, 23.374], [6.308, 9.422, 21.903], [1.153, 7.631, 19.309], [9.805, 0.362, 23.433], [4.558, 0.037, 21.613], [6.313, 8.059, 23.383], [7.915, 2.746, 19.261], [6.604, 9.473, 12.579], [6.308, 4.172, 21.916], [4.949, 1.26, 17.57], [4.581, 2.481, 19.296], [2.893, 1.453, 19.389], [6.154, 5.229, 17.915], [6.3, 0.362, 23.431], [1.449, 3.747, 17.672], [4.375, 6.465, 17.687], [8.052, 1.509, 23.015], [6.748, 6.186, 16.336], [9.804, 9.422, 21.906], [10.247, 9.683, 15.673], [9.811, 5.615, 23.437], [4.562, 2.758, 21.427], [11.006, 1.096, 18.141], [4.56, 5.284, 21.623], [6.374, -0.017, 18.244], [7.855, 2.079, 10.773], [7.777, 3.975, 17.688], [7.924, 9.035, 17.712], [9.796, 2.806, 23.391], [8.05, 2.755, 21.43], [2.806, 9.426, 21.9], [9.724, 9.347, 19.693], [1.054, 5.283, 21.622], [4.531, 7.851, 19.265], [6.302, 1.391, 19.702], [1.207, 2.581, 19.269], [0.775, 8.811, 17.646], [9.797, 3.518, 19.65], [4.915, 9.081, 17.681], [2.856, 5.174, 18.22], [2.846, 6.536, 19.744], [1.052, 8.008, 21.422], [8.06, 6.762, 23.014], [9.549, 8.62, 13.98], [8.062, 8.007, 21.425], [6.455, 6.691, 19.267], [6.904, 7.774, 9.477], [4.847, 7.734, 15.568], [7.001, 5.026, 14.394], [2.716, 9.517, 11.931], [2.795, 9.033, 19.628], [3.699, 2.531, 11.147], [9.936, 5.104, 17.421], [8.189, 1.117, 18.001], [3.919, 5.274, 10.874], [4.941, 2.629, 16.376], [2.444, 8.705, 15.643], [7.597, 8.684, 14.111], [2.829, -0.055, 17.551], [0.564, 5.068, 12.532]]}, "run_times": ["melt and quench of 2 cells with the learned potential PET-MAD, 64 runs (159 atoms): 2,457 to 6,247 s each on 4 vCPUs (AMD EPYC, Intel Xeon).", "r²SCAN relaxation, 128 runs (159 atoms): 148 to 805 s each on 16 vCPUs (AMD EPYC, Intel Xeon).", "HSE06 single point, 4 runs (159 atoms): 485 to 818 s each on 16 vCPUs (AMD EPYC, Intel Xeon)."]}